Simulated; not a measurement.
{"formula": "PbHoCuSe3", "space_group": "Pnma", "property": "refractive index and optical absorption", "method": {"name": "r²SCAN by independent particles, moved to HSE06's gap, without excitons, local fields, phonons or spin–orbit coupling", "program": "Our DFT code (and our DFT code for the ground state's spin–orbit coupling)", "known_error": "We have no test with 4f electrons held in the core, and in our tests on 54 other crystals with direct gaps over 1.2 eV, it missed the refractive index measured below the gap by 3% on average."}, "notes": ["If p, d or f levels of Pb form a band edge, spin–orbit coupling mixes them, which can brighten a weak or forbidden transition, though not one that parity forbids, and can shrink the spread between polarisations. The 4f electrons of Ho are held in the core, so every transition from or to them is missing, and the real crystal can absorb light below these onsets.", "The onsets share the error of HSE06's gap. In our tests on 56 compounds of Tl, Pb or Bi, HSE06 without spin–orbit coupling missed the measured gap by 0.5 eV on average, and was usually too wide.", "The remaining notes are on the crystal's structure and ground state.", "Ho is calculated as trivalent, with its 4f electrons held in the core, so their moment and levels are left out. Its PAW file is pslibrary's, regenerated with an added f projector that was set by agreement with VASP.", "r²SCAN puts Cu's and Ag's filled d levels too high, so such a compound's gap is typically 0.6 to 1.1 eV too narrow, and can close.", "With spin–orbit coupling a gap in r²SCAN is usually too narrow, so it needn't be nearer the real one than the gap without."], "values": {"refractive_index_at_long_wavelengths": 3.06, "electronic_permittivity": 9.35, "refractive_index_at_589_nm": 3.54, "refractive_index_at_589_nm_by_polarisation": {"along a": 3.47, "along b": 3.68, "along c": 3.46}, "birefringence_at_long_wavelengths": 0.103, "birefringence_at_589_nm": 0.217, "abbe_number": null, "onset_of_direct_absorption_at_1_per_μm_eV": 2.21, "onset_above_band_gap_eV": 0.15, "onset_of_direct_absorption_at_10_per_μm_eV": 2.69, "direct_absorption_at_589_nm_per_μm": 0, "efficiency_of_an_ideal_solar_cell_0.5_μm_thick_by_direct_absorption_percent": 16.6}, "structure": {"cell": {"a": 10.564, "b": 4.041, "c": 13.549}, "sites": [["Pb", "4c", 0.2231, 0.25, 0.0042], ["Ho", "4c", 0.4799, 0.25, 0.2432], ["Cu", "4c", 0.2638, 0.25, 0.7212], ["Se", "4c", 0.0873, 0.25, 0.6073], ["Se", "4c", 0.2336, 0.25, 0.329], ["Se", "4c", 0.4534, 0.25, 0.6158]], "relaxed_in": "r²SCAN", "starting_structure": "a calculated one from the Materials Project"}, "ground_state": {"method": "r²SCAN", "program": "Our DFT code, and our DFT code for spin–orbit coupling", "energy_above_hull_meV_per_atom": 0, "magnetic_order_without_4f_moments": "none"}, "notes_on_the_results": {"notes": ["Every transition is moved up by 0.53 eV, which makes the least direct gap 2.15 eV, as in HSE06. The band gap in HSE06 is 2.05 eV, and without phonons nothing is absorbed between the two.", "The transition across r²SCAN's least direct gap, at Γ, is weak: its Kane energy 2|p|²/m is 0.90 eV, as a mean over polarisations (0.00 along a, 2.7 along b and 0.00 along c). The first transition at that point whose mean Kane energy is 1 eV or more lies 0.62 eV higher.", "Some polarisation reaches 1 per μm at 2.15 eV, and at 2.50 eV all of them do, a spread of 0.36 eV. By axis, it is first reached at 2.31 eV along a, 2.15 eV along b and 2.50 eV along c.", "Up to 9 eV, the mean ε₂, smoothed by 0.1 eV, has peaks of 18 at 3.7 eV and 4.7 at 8.7 eV.", "The mean index rises by 0.5376 from 656 to 486 nm, for an Abbe number of 4.7, which doesn't count, since the crystal absorbs at or near those wavelengths.", "The mean indices, the absorption, its onsets and the efficiency are from n and k averaged over the three principal polarisations, whose permittivities are the eigenvalues of the complex tensor. The electronic permittivity is the mean of those eigenvalues in the static limit, and so needn't be the mean index squared.", "Sunlight (AM1.5G) offers 13.5 mA/cm² above the band gap of 2.05 eV, of which a film 500 nm thick on a mirror, with no reflection at its front, absorbs 10.4 by direct transitions. With only the radiative loss of a perfect absorber with that gap, a film's efficiency would be 16.6%.", "Spin–orbit coupling, which is left out, narrows the least direct gap by an estimated 0.27 eV, and may move the onsets by as much. The absorption at 589 nm could then be much stronger. A solar cell's efficiency could be far from this one. That estimate is from r²SCAN's gaps with and without the coupling, in our DFT code.", "The remaining notes are on the crystal's structure and ground state.", "The earlier builds can't add it with PAW files that hold 4f electrons in the core. The two runs' gaps are 1.06 eV with the coupling and 1.46 eV without it, and the gap that is given adds that change to the ground state's own."]}, "run_times": {"this_property": ["Our DFT code, HSE06 single point with band energies (24 atoms, 32 k-points, bands at 1 k-point): 7.1 min on 32 vCPUs (AMD EPYC).", "Our DFT code, r²SCAN single point with independent-particle optics (24 atoms, 36 k-points, 18-point k-mesh for the optics, 310 bands, k·p interpolation between the k-points): 4.4 min on 4 vCPUs (AMD EPYC).", "Our DFT code, r²SCAN single point with independent-particle optics (24 atoms, 36 k-points, 1 k-point for the optics, 61 empty bands): 86 s on 4 vCPUs (AMD EPYC).", "Together these used 4.2 vCPU-hours."]}}